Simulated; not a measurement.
{"formula": "NaPuWMoO8", "space_group": "I-4", "property": "relaxed structure and formation energy", "method": {"name": "r²SCAN", "program": "dft", "known_error": "On compounds of Pa to Cm in our tests, with or without rVV10, it missed over 50 measured formation enthalpies by 0.07 to 0.08 eV per atom and 147 volumes by 2.2% on average."}, "notes": ["A learned potential took the relaxation's first steps, and DFT finished it. No distortion of lower symmetry was looked for, except any that an order of spins or orbitals brings, so the crystal may be unstable against one.", "In our tests the cohesive energies of 22 transition metals missed by 0.4 eV per atom on average, and a compound carries its elements' errors in proportion.", "In our tests the cohesive energies of Th to Cm missed by up to 1 eV per atom.", "The density takes Pu's mass number as 244.", "A label such as O1 counts that element's sites, in the structure's order.", "A partly filled 5f shell has several states in r²SCAN, and a calculation can end in one that is up to 0.1 eV per atom above the lowest, with another gap and another ranking of the magnetic orders.", "The moments on plutonium are the spins alone, without the orbital moment, which opposes the spin and is usually as large or larger. The real moments on plutonium, and their order, may be quite different, or they may vanish. With five 5f electrons plutonium's real moment is about 1 μB at most, and with six it is zero, so a larger spin here doesn't mean a larger real moment.", "Plutonium has no stable isotope, so this crystal is radioactive.", "r²SCAN can choose the wrong magnetic order, or give one to a crystal that really has none."], "caution": "Some of these results are doubtful; see the notes after them.", "values": {"formation_energy_eV_per_atom": -2.599, "cohesive_energy_eV_per_atom": 5.99, "band_gap_eV": 0.75, "gap_is_direct": true, "least_direct_gap_eV": 0.75, "density_g_per_cm3": 7.05, "volume_Å3_per_atom": 13.24, "magnetic_order": "ferromagnetic", "kind_of_order_is_decided_in_this_method": false, "net_moment_μB_per_formula_unit": 5.0, "dimensions_of_bonding": 3, "is_polar": false, "nearest_neighbours_Å": {"Mo–O": 1.78, "W–O": 1.79, "Pu–O": 2.43, "Na–O": 2.48}, "neighbours": {"Na": "8 O (4 at 2.48 and 4 at 2.54 Å) [NaO₈ triangular dodecahedron]", "Pu": "8 O (4 at 2.43 and 4 at 2.47 Å) [PuO₈ triangular dodecahedron]", "W": "4 O at 1.79 Å [WO₄ tetrahedron, angles 107 to 116°]", "Mo": "4 O at 1.78 Å [MoO₄ tetrahedron]", "O1": "1 Mo at 1.78 Å, 1 Pu at 2.43 Å and 1 Na at 2.54 Å", "O2": "1 W at 1.79 Å, 1 Pu at 2.47 Å and 1 Na at 2.48 Å"}, "shortest_distances_of_other_pairs_Å": {"Na–Mo": 3.74, "Pu–W": 3.74, "Na–Pu": 3.88, "Na–W": 3.88, "Pu–Mo": 3.88, "W–Mo": 3.88}}, "structure": {"cell": {"a": 5.285, "c": 11.374}, "sites": [["Na", "2a", 0, 0, 0], ["Pu", "2c", 0, 0.5, 0.25], ["W", "2d", 0, 0.5, 0.75], ["Mo", "2b", 0, 0, 0.5], ["O", "8g", 0.1467, 0.236, 0.4116], ["O", "8g", 0.1557, 0.7406, 0.8339]], "relaxed_in": "r²SCAN", "before_relaxation": {"source": "a calculated one from the Open Quantum Materials Database", "space_group": "I-4", "cell": {"a": 5.264, "c": 11.331}, "sites": [["Na", "2a", 0, 0, 0], ["Pu", "2c", 0, 0.5, 0.25], ["W", "2d", 0, 0.5, 0.75], ["Mo", "2b", 0, 0, 0.5], ["O", "8g", 0.1534, 0.2375, 0.4111], ["O", "8g", 0.1572, 0.7435, 0.8355]]}}, "notes_on_the_results": {"notes": ["Through its 8 O, Na shares edges with 4 Pu, and corners with 4 W and 4 Mo. Through its 8 O, Pu shares edges with 4 Na, and corners with 4 W and 4 Mo. Through its 4 O, W shares corners with 4 Na and 4 Pu. Through its 4 O, Mo shares corners with 4 Na and 4 Pu.", "The formation energy is relative to bcc Na, distorted δ-Pu (not its usual form, antiferromagnetic in r²SCAN, unlike the real metal), bcc W, bcc Mo and O₂ molecules.", "No energy above the hull was calculated in this method.", "The magnetic order is undecided, since the lowest states are too close to rank with confidence.", "The gap depends on the order: in r²SCAN and on the same k-points, another state, with opposed spins and no net moment, has a gap that is 0.08 eV wider.", "An order of the f orbitals strains the crystal by up to 0.3% and shifts atoms by up to 0.03 Å, which is averaged out in the structure that is given. Before that averaging, Pu has 8 O (2 at 2.41, 4 at 2.46 and 2 at 2.48 Å).", "The band gap is direct, at a point near k = (0.02, 0.36, 0). Both edges of the gap belong to the majority spin. The valence bands are as high at a point near k = (0.09, 0.39, 0), to within 0.01 eV. r²SCAN puts the filled 5f levels of plutonium too high and the empty ones too low, so the real gap may be much wider than r²SCAN's, as it was by 1.5 to 2 eV in our tests of three dioxides. Here k is in the reciprocal axes of the conventional cell.", "The f electrons can settle in several states here, and a plain start needn't reach the lowest. So after a first relaxation and search of the magnetic orders, the DFT code searched for it, on coarse settings and with no symmetry imposed. The r²SCAN structure and order were then found again, starting from that search's orbitals, which may have less symmetry than the structure that is given. A lower state may still exist, as in a larger cell. Each search of the orbitals was also tried with a negligible U, of 10⁻⁶ eV, which can change where it ends. The crystal isn't compared with competing phases, since their orbitals weren't searched in that way. The ground state wasn't run with spin–orbit coupling, since such a run can't be started from chosen orbitals here."]}, "run_times": {"relaxation_and_ground_state": ["The learned potential PET-OMat, first guess at the structure, which DFT may not use (12 atoms): 13 s on 4 vCPUs (Intel Xeon).", "r²SCAN single point, 18 runs (spin-polarised): from 57 s (12 atoms, 75 k-points) to 20 min (24 atoms, 128 k-points) on 4 vCPUs (Intel Xeon), summing to 76 min.", "r²SCAN single point, 13 runs (spin-polarised): from 18 s (24 atoms, 100 k-points, light settings) to 7.3 min (24 atoms, 128 k-points, light settings) on 16 vCPUs, summing to 27 min.", "r²SCAN single point (12 atoms, 128 k-points, spin-polarised): 59 s on 8 vCPUs (Intel Xeon).", "r²SCAN relaxation, 6 runs (spin-polarised): from 33 s (24 atoms, 128 k-points, 2 steps) to 4.3 min (12 atoms, 600 k-points, 5 steps) on 16 vCPUs, summing to 12 min.", "r²SCAN relaxation, 3 runs (12 atoms, spin-polarised): from 6.8 min (256 k-points, 2 steps) to 19 min (128 k-points, 13 steps) on 4 vCPUs (Intel Xeon), summing to 38 min.", "r²SCAN search for the lowest filling of the orbitals, 2 runs (12 atoms, 16 k-points, spin-polarised, light settings): 36 s each on 8 vCPUs (Intel Xeon).", "r²SCAN search for the lowest filling of the orbitals, 4 runs (spin-polarised, light settings): from 37 s (12 atoms, 16 k-points) to 3.4 min (24 atoms, 12 k-points) on 4 vCPUs (Intel Xeon), summing to 6.6 min.", "r²SCAN single point with band energies, 2 runs (12 atoms, 256 k-points, spin-polarised): 3.7 min (bands at 21 k-points) and 8.6 min (bands at 236 k-points) on 4 vCPUs (Intel Xeon).", "Together these used 20 vCPU-hours."]}}